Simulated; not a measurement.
{"material": "amorphous SiO₂/largely crystalline HfO₂ with an oxide layer of 50% Sm and 50% Te", "family": "dipole layers between amorphous silica and largely crystalline hafnia", "design": {"dopant": "Sm", "codopant": "Te", "share": 50}, "added_cations_1e14_per_cm2": {"Sm": 3.63, "Te": 3.63}, "method": "Learned potentials made this structure. NEP89 quenched the two films, and PET-MAD relaxed them, and then, with every mass set to 25 u, melted the middle of the stack at 5000 K, held it at 3200 K for 4.5 ps, cooled it to 1400 K in 9 ps and then to 100 K, and relaxed it. r²SCAN in our DFT code at 500 eV (PAW, Γ point, dipole correction) then relaxed it for up to 12 steps, towards 0.12 eV/Å. Atoms tagged 0 stayed where the potentials put them, and those tagged 2 moved as one body. The undoped stacks' and crystalline oxides' values were calculated beforehand in our DFT code, with the same PAW files. A threshold shift is the vacuum step of a blank, which is the same stack with a layer of HfO₂, less this stack's. The learned potential is poor for open 4f shells, so it melted Y in place of Sm, and only the DFT relaxation tells the two apart. There Sm is trivalent, with its 4f electrons held in the core, so their levels are left out of the gap.", "check_against_measurements": "This method missed its check: for six elements, differences between mean shifts were 0.32 V off, where 0.25 was allowed and predicting no change gives 0.44. That supports a large change's direction, and not its size. The other quantities are unchecked. No measured shift was compared for Sm. No measured shift was compared for Te.", "limits": "There is no silicon channel, gate metal or fixed charge, and the layer was put at the interface by hand. The potentials have no explicit long-range electrostatics. PET-MAD's energies favour large dipoles more than r²SCAN's do, so it probably exaggerates differences between layers. The slab's free faces can set its gap. The melt's height is fixed by an assumed volume for each oxide, which the added thickness mostly repeats.", "note": "This is one small glass. Its step scatters from glass to glass by 0.6 to 1.2 V, depending on the layer, so only the mean of many is a prediction. A state's shares are as our DFT code divides it among the atoms, and another division would give other shares.", "caution": "Some of these results are doubtful; see the notes after them.", "zero_of_the_shifts": "The blank only adds HfO₂ to HfO₂, which should shift nothing, yet its vacuum step lies 0.26 ± 0.05 V from that of the stack with no layer, for an unknown cause. So the zero of these shifts is unsure by about that much, and those from the blank were mostly more negative than the measured ones.", "threshold_shift_of_all_cells_V": {"mean": -0.492, "standard_error": 0.078, "cells": 128, "mean_from_the_stack_with_no_layer": -0.228}, "r2SCAN": {"vacuum_step_hafnia_less_silica_eV": -1.875, "slab_gap_eV": 3.392, "highest_filled_state_shares": {"O": 0.96, "Si": 0.04, "Hf": 0.0, "Te": 0.0, "Sm": 0.0}, "lowest_empty_state_shares": {"O": 0.47, "Si": 0.01, "Hf": 0.02, "Te": 0.46, "Sm": 0.04}, "threshold_shift_V": 0.486, "largest_force_left_eV_per_angstrom": 0.55, "dopants": {"Sm": {"effective_coordination_number": 4.63, "oxygen_bond_angstrom": 2.281, "share_of_its_oxygens_on_Si": 0.35, "share_of_its_oxygens_on_Hf": 0.35}, "Te": {"effective_coordination_number": 3.15, "oxygen_bond_angstrom": 1.905, "share_of_its_oxygens_on_Si": 0.08, "share_of_its_oxygens_on_Hf": 0.54}}, "Si_O_Si_bridges": 46, "oxygens_on_one_Si": 5, "O_O_bonds": 0}, "structure_from_the_learned_potentials": {"cell_angstrom": [10.5, 10.5, 30.0], "elements": "O O O Si O O Si Si O O O O O O Si O O Si Si O O O Si O O Si Si Si Si O O O Si Si O O O O O O O O O Si O Si O O O O O O Si Si Si O Si O Si O Si O O Si O Si Si O O O O O O O Hf O O O Hf O O O Hf O O O O Hf Hf Hf O Hf Hf Hf O Hf Hf O Hf O Hf Hf O O O Hf Hf O O O O O Hf O O O Hf O O O Hf Hf O Hf O Hf Hf O O O O O O O O O Hf O O O O O O O Te O Te O O O Sm O O O O Sm Te Sm O O Te O Sm O O O", "tags": "0010101110110011100001100000111101010111100011001100110001111111000011002121222112111212221121211121112122122111121222122221211111122211222212121111111111111111111111", "positions_angstrom": [[1.993, 1.491, 8.978], [4.124, 2.274, 7.581], [1.913, 8.858, 12.361], [9.264, 4.665, 6.056], [8.397, 8.551, 9.913], [5.684, 2.677, 5.549], [4.976, 9.28, 9.435], [4.565, 3.885, 11.26], [3.495, 5.116, 16.287], [8.797, 4.752, 7.611], [6.473, 6.826, 11.485], [0.546, 5.814, 9.862], [2.145, 7.383, 8.041], [10.11, 0.345, 8.733], [5.154, 6.615, 12.426], [10.02, 9.466, 12.429], [3.758, 3.443, 9.86], [0.971, 0.713, 7.97], [4.201, 2.12, 5.975], [4.209, 0.537, 5.613], [8.827, 8.846, 6.066], [6.271, 3.838, 11.547], [8.738, 10.076, 9.327], [0.707, 1.694, 6.687], [6.186, 9.282, 6.045], [2.077, 8.446, 6.808], [9.853, 7.606, 6.376], [4.667, 9.713, 6.433], [8.468, 10.153, 12.152], [4.344, 8.04, 12.459], [1.685, 2.015, 12.889], [6.898, 4.972, 9.302], [0.854, 7.152, 9.005], [7.531, 4.539, 10.763], [7.365, 2.613, 7.68], [4.244, 5.421, 11.688], [4.688, 10.034, 8.022], [3.524, 9.227, 10.234], [0.168, 6.958, 12.173], [0.748, 8.417, 10.054], [4.467, 8.308, 17.12], [10.065, 7.369, 8.002], [2.804, 2.816, 5.402], [7.881, 3.848, 8.598], [6.006, 9.885, 10.545], [0.924, 3.412, 13.232], [1.689, 9.894, 7.413], [1.978, 3.761, 7.679], [8.792, 5.287, 11.504], [8.228, 0.662, 13.348], [3.549, 8.567, 6.132], [7.71, 10.076, 8.069], [3.433, 9.222, 11.854], [10.409, 5.565, 11.357], [2.926, 2.761, 8.548], [8.186, 3.61, 5.383], [1.425, 3.113, 6.293], [5.825, 7.898, 9.342], [3.274, 1.627, 13.107], [9.492, 6.494, 18.926], [6.875, 8.346, 10.704], [1.962, 4.068, 14.389], [8.59, 0.427, 10.718], [0.536, 8.445, 11.639], [9.304, 6.249, 5.64], [7.235, 2.443, 6.058], [7.643, 9.903, 6.459], [7.726, 0.898, 5.767], [8.445, 3.316, 10.022], [0.866, 4.409, 11.951], [0.268, 4.088, 5.723], [0.856, 7.983, 5.824], [8.28, 4.838, 24.564], [4.128, 1.318, 20.967], [1.736, 3.085, 24.188], [0.641, 4.708, 16.821], [8.278, 1.339, 24.56], [0.264, 10.086, 22.803], [9.651, 8.336, 23.09], [1.608, 6.421, 18.744], [1.609, 8.304, 20.508], [0.262, 3.088, 22.801], [0.348, 4.729, 18.975], [9.322, 8.376, 20.888], [9.531, 4.806, 20.928], [2.987, 10.093, 22.605], [4.43, 6.482, 19.08], [1.736, 10.086, 24.19], [1.737, 6.585, 24.184], [6.987, 6.586, 24.192], [6.419, 10.195, 19.815], [5.214, 1.266, 19.239], [4.402, 8.338, 23.087], [2.646, 10.064, 20.557], [3.031, 8.338, 24.556], [8.392, 10.158, 20.239], [8.273, 6.563, 20.51], [9.385, 6.898, 14.598], [6.983, 3.085, 24.189], [3.969, 10.158, 18.923], [8.287, 3.252, 20.462], [5.343, 4.645, 19.419], [0.588, 1.337, 24.617], [1.622, 4.81, 20.662], [3.031, 4.835, 24.555], [9.65, 1.336, 23.089], [2.514, 2.925, 20.443], [5.839, 8.34, 24.617], [5.512, 3.085, 22.799], [10.29, 7.715, 16.828], [1.563, 1.128, 20.626], [9.733, 9.807, 18.761], [5.219, 8.414, 19.192], [2.989, 6.588, 22.601], [9.839, 10.299, 15.922], [5.515, 6.588, 22.802], [4.398, 1.335, 23.089], [0.59, 4.839, 24.614], [6.06, 4.68, 17.513], [8.238, 10.086, 22.606], [6.986, 10.086, 24.189], [9.648, 4.837, 23.089], [8.281, 8.336, 24.562], [7.301, 2.904, 17.33], [0.59, 8.334, 24.615], [2.794, 6.475, 20.445], [0.32, 8.075, 18.866], [8.128, 1.074, 18.285], [5.596, 1.662, 17.298], [6.562, 2.779, 19.51], [6.968, 4.987, 20.558], [8.237, 6.586, 22.606], [0.265, 6.586, 22.795], [5.838, 4.836, 24.614], [2.211, 8.633, 15.358], [4.186, 8.346, 20.909], [4.402, 4.836, 23.085], [5.836, 1.336, 24.615], [2.984, 3.082, 22.602], [3.029, 1.338, 24.565], [4.1, 4.824, 21.009], [8.234, 3.09, 22.605], [7.312, 7.425, 16.506], [5.517, 10.087, 22.796], [3.081, 9.622, 16.687], [3.663, 0.196, 12.473], [9.83, 0.975, 17.373], [1.757, 9.335, 18.004], [4.126, 2.812, 12.386], [3.626, 1.622, 14.677], [8.061, 2.567, 14.066], [6.487, 3.295, 15.422], [1.248, 3.025, 18.904], [8.917, 3.727, 18.591], [6.968, 7.671, 19.576], [0.075, 8.758, 14.705], [1.777, 5.532, 15.607], [5.404, 6.444, 16.073], [9.963, 3.342, 13.805], [5.387, 6.227, 13.986], [8.904, 6.448, 16.353], [8.807, 2.247, 16.16], [4.424, 2.999, 16.021], [7.486, 8.898, 12.207], [4.008, 3.067, 18.982], [9.092, 1.401, 20.904]]}, "structure_after_r2SCAN": {"cell_angstrom": [10.5, 10.5, 30.0], "elements": "O O O Si O O Si Si O O O O O O Si O O Si Si O O O Si O O Si Si Si Si O O O Si Si O O O O O O O O O Si O Si O O O O O O Si Si Si O Si O Si O Si O O Si O Si Si O O O O O O O Hf O O O Hf O O O Hf O O O O Hf Hf Hf O Hf Hf Hf O Hf Hf O Hf O Hf Hf O O O Hf Hf O O O O O Hf O O O Hf O O O Hf Hf O Hf O Hf Hf O O O O O O O O O Hf O O O O O O O Te O Te O O O Sm O O O O Sm Te Sm O O Te O Sm O O O", "tags": "0010101110110011100001100000111101010111100011001100110001111111000011002121222112111212221121211121112122122111121222122221211111122211222212121111111111111111111111", "positions_angstrom": [[1.993, 1.491, 8.978], [4.124, 2.274, 7.581], [2.046, 8.774, 12.345], [9.264, 4.665, 6.056], [8.411, 8.514, 9.847], [5.684, 2.677, 5.549], [4.995, 9.22, 9.383], [4.517, 3.904, 11.21], [2.988, 5.581, 15.965], [8.797, 4.752, 7.611], [6.51, 6.569, 11.362], [0.567, 5.764, 9.776], [2.145, 7.383, 8.041], [10.11, 0.345, 8.733], [5.134, 6.516, 12.324], [10.061, 9.305, 12.287], [3.721, 3.418, 9.862], [0.971, 0.713, 7.97], [4.201, 2.12, 5.975], [4.209, 0.537, 5.613], [8.827, 8.846, 6.066], [6.179, 3.901, 11.478], [8.75, 10.06, 9.306], [0.707, 1.694, 6.687], [6.186, 9.282, 6.045], [2.077, 8.446, 6.808], [9.853, 7.606, 6.376], [4.667, 9.713, 6.433], [8.509, 9.924, 12.092], [4.524, 8.037, 12.346], [1.653, 1.909, 12.747], [6.845, 5.02, 9.179], [0.854, 7.152, 9.005], [7.388, 4.799, 10.712], [7.365, 2.613, 7.68], [4.121, 5.441, 11.572], [4.688, 10.034, 8.022], [3.548, 9.128, 10.159], [0.359, 6.778, 12.164], [0.787, 8.36, 10.087], [4.075, 9.1, 16.906], [10.065, 7.369, 8.002], [2.804, 2.816, 5.402], [7.881, 3.848, 8.598], [6.039, 9.807, 10.484], [0.83, 3.272, 13.067], [1.689, 9.894, 7.413], [1.978, 3.761, 7.679], [8.778, 5.438, 11.392], [8.402, 0.284, 13.452], [3.549, 8.567, 6.132], [7.71, 10.076, 8.069], [3.512, 9.171, 11.767], [10.401, 5.497, 11.244], [2.926, 2.761, 8.548], [8.186, 3.61, 5.383], [1.425, 3.113, 6.293], [5.822, 7.814, 9.301], [3.24, 1.557, 12.968], [8.993, 7.122, 18.766], [6.897, 8.261, 10.589], [1.671, 4.058, 14.31], [8.565, 0.35, 10.749], [0.672, 8.284, 11.68], [9.304, 6.249, 5.64], [7.235, 2.443, 6.058], [7.643, 9.903, 6.459], [7.726, 0.898, 5.767], [8.346, 3.438, 10.082], [0.767, 4.239, 11.78], [0.268, 4.088, 5.723], [0.856, 7.983, 5.824], [7.704, 5.514, 24.344], [3.598, 1.987, 20.754], [1.16, 3.761, 23.968], [0.155, 5.42, 16.532], [7.702, 2.014, 24.34], [-0.312, 10.762, 22.582], [9.074, 9.011, 22.869], [1.088, 7.078, 18.564], [1.062, 8.942, 20.401], [-0.314, 3.763, 22.581], [-0.142, 5.405, 18.804], [8.723, 9.042, 20.688], [8.975, 5.485, 20.727], [2.411, 10.769, 22.385], [3.928, 7.155, 18.788], [1.16, 10.762, 23.97], [1.16, 7.26, 23.964], [6.411, 7.261, 23.972], [5.882, 10.878, 19.599], [4.668, 1.971, 18.982], [3.826, 9.014, 22.866], [2.102, 10.716, 20.314], [2.454, 9.014, 24.336], [7.856, 10.855, 20.021], [7.709, 7.244, 20.274], [9.232, 7.316, 14.485], [6.407, 3.761, 23.968], [3.456, 10.863, 18.71], [7.739, 3.935, 20.249], [4.813, 5.307, 19.105], [0.012, 2.013, 24.396], [1.091, 5.478, 20.487], [2.455, 5.511, 24.334], [9.074, 2.012, 22.869], [2.02, 3.595, 20.235], [5.263, 9.015, 24.396], [4.936, 3.76, 22.578], [9.576, 8.488, 16.748], [1.049, 1.806, 20.363], [9.406, 10.564, 18.743], [4.717, 9.125, 18.961], [2.413, 7.263, 22.38], [9.991, 11.157, 16.044], [4.939, 7.263, 22.582], [3.822, 2.011, 22.868], [0.013, 5.514, 24.394], [5.618, 5.262, 17.19], [7.662, 10.762, 22.385], [6.41, 10.762, 23.968], [9.072, 5.512, 22.869], [7.705, 9.012, 24.342], [6.882, 3.453, 17.094], [0.014, 9.009, 24.395], [2.288, 7.151, 20.22], [-0.199, 8.733, 18.727], [7.691, 1.635, 18.101], [5.08, 2.379, 17.041], [6.07, 3.427, 19.259], [6.424, 5.662, 20.275], [7.661, 7.262, 22.386], [-0.311, 7.261, 22.574], [5.262, 5.512, 24.393], [1.802, 9.099, 15.28], [3.659, 8.998, 20.672], [3.825, 5.512, 22.864], [5.26, 2.011, 24.395], [2.408, 3.757, 22.381], [2.453, 2.013, 24.344], [3.603, 5.519, 20.764], [7.658, 3.765, 22.384], [6.87, 8.001, 16.003], [4.941, 10.763, 22.576], [2.548, 10.262, 16.532], [3.751, 0.186, 12.298], [9.546, 1.761, 17.455], [1.374, 9.807, 17.947], [4.056, 2.88, 12.412], [3.555, 1.568, 14.534], [7.905, 2.413, 13.893], [6.402, 3.608, 15.101], [0.829, 3.752, 18.644], [8.469, 4.316, 18.404], [6.477, 8.34, 19.206], [-0.402, 9.47, 14.701], [1.315, 5.787, 15.156], [4.874, 7.073, 15.881], [9.856, 3.06, 13.548], [5.206, 6.088, 13.884], [8.463, 7.033, 16.16], [8.552, 2.772, 16.079], [4.225, 3.576, 15.24], [7.462, 8.715, 12.131], [3.517, 3.738, 18.826], [8.544, 2.086, 20.711]]}, "notes_on_the_results": {"known_limit": "Where our DFT code holds a lanthanide's 4f shell in the core, it uses pslibrary's PAW files with an added f projector. That projector was set by agreement with VASP, so a repeat in VASP isn't wholly independent. "}, "run_times": ["melt and quench of 2 cells with the learned potential PET-MAD, 64 runs (166 atoms): 2,149 to 7,914 s each on 4 vCPUs (AMD EPYC, Intel Xeon).", "r²SCAN relaxation in our DFT code, 128 runs (166 atoms): 129 to 959 s each on 16 vCPUs (AMD EPYC, Intel Xeon).", "HSE06 single point in our DFT code, 4 runs (166 atoms): 522 to 1,186 s each on 16 vCPUs (AMD EPYC, Intel Xeon)."]}